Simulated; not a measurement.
{"formula": "Ca4RuO6", "space_group": "R-3c", "property": "band gap", "method": {"name": "HSE06, without phonons or spin–orbit coupling", "program": "dft", "known_error": "In our one test on a magnet of a 4d or 5d metal HSE06's gap was about 2 eV wider than the measured one, and in 44 magnetic insulators of 3d metals it missed by 0.7 eV on average."}, "notes": ["Coordinates of k are in the reciprocal axes of the conventional cell.", "The remaining notes are on the crystal's structure and ground state.", "r²SCAN can choose the wrong magnetic order, or give one to a crystal that really has none."], "caution": "Some of these results are doubtful; see the notes after them.", "values": {"band_gap_eV": 1.92, "gap_type": "indirect, but nearly direct", "valence_top_at": "Γ", "conduction_bottom_at": "zone-boundary point k = (0.5, 0, 0.5)", "least_direct_gap_eV": 1.94, "least_direct_gap_at": "Γ"}, "structure": {"cell": {"a": 9.36, "c": 11.048}, "sites": [["Ca", "6a", 0, 0, 0.25], ["Ca", "18e", 0.3591, 0, 0.25], ["Ru", "6b", 0, 0, 0], ["O", "36f", 0.0331, 0.1915, 0.397]], "relaxed_in": "r²SCAN", "starting_structure": "a calculated one from the Alexandria database"}, "ground_state": {"method": "r²SCAN", "program": "dft", "energy_above_hull_meV_per_atom": 15, "band_gap_eV": 0.52, "magnetic_order": "antiferromagnetic"}, "notes_on_the_results": {"notes": ["HSE06 can hold up moments and open a false gap in a compound of a 4d or 5d metal that is really a metal, as many ruthenates and molybdates are.", "The remaining notes are on the crystal's structure and ground state.", "The ground state leaves out spin–orbit coupling, which is strong on Ru, and can change or remove the moments, and with them the order and any gap."]}, "run_times": {"this_property": ["HSE06 single point (22 atoms, 32 k-points, spin-polarised): 1.7 min on 16 vCPUs (Intel Xeon)."]}}